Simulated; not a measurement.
{"subject": "Segregation of Cu to the coincidence interface of Mo(110) with TiN(001)", "series": ["Guests at the coincidence interface of Mo(110) with TiN(001), in which the guest changes", "Cu at the interfaces of Mo (bcc), in which the other material or the faces that meet changes"], "method": "Plane-wave PAW r²SCAN, at a cutoff of 510 eV, with no spin–orbit coupling, zero-point energy or entropy. The periodic cell has 150 sites and one guest for every 0.84 nm² of the interface, 8.2 Å from its images. Its size is fixed, and its second interface, whose atoms are held, is 13.4 Å away across the Mo. The learned potential PET-MAD proposed forms at the interface from 26 starts. r²SCAN relaxed 6 of those forms, mostly the likeliest to be lowest. The perfect crystal, in a cell of 128 sites, was searched likewise. The starts had the guest both on sites and in holes, and an atom that it replaces goes to the perfect crystal. A guest beside a vacancy wasn't tried, and a large one may lie lower there. Nor was it tried on the sites of the TiN or inside that, where it may lie lower. Relaxations ran to 0.015 eV/Å, looser than the program's default, on 5 k-points with a Gaussian smearing of 0.25 eV. Each energy is a single point on 30 k-points, at a smearing of 0.15 eV, with a search for lower electronic states, extrapolated to no smearing. In those the program solves a few k-points and interpolates to the rest, which isn't its default, and the search's trials take a coarser mesh. The other cells' meshes are about as dense. The other methods are such single points on r²SCAN's lowest structures, scaled to their own volume of Mo: PBEsol (480 eV, lengths × 0.9932) and RPBE (480 eV, lengths × 1.008). Neighbours are an element's atoms up to 1.25 times as far as its nearest. A segregation energy is a form's energy less that of the guest's lowest form in the perfect crystal, so a negative one means that the interface binds it. Whether the guest would dissolve or precipitate isn't tested.", "known_errors": "In our tests on 6 cases at interfaces, twice the area moved the lowest segregation energy by 0.04 eV on average (8% of the mean size, and at most 0.11 eV), and the change in the work of separation by 0.07 eV on average (8% of the mean size, and at most 0.18 eV). Harder searches on other potentials found a form over 0.05 eV lower, in the bulk or at the interface, in none of 20 random cases, and on the faces in 4 of 20. None of those tests had a compound wire or SiO2. ", "lab_check": "Too few measurements could be compared to pass or fail our segregation energies at interfaces. Against the only one, a loosely measured enthalpy at Al's interface with Al₂O₃, r²SCAN bound the guest too weakly, by 57% of the measured size.", "clean_interface": {"method": "r²SCAN", "surface_cells_of_wire_and_partner": [12, 10], "angle_between_their_shortest_lattice_vectors_deg": 26.2, "wire_strain_percent": 0, "partner_principal_strains_percent": [-1.9, -4.1], "wire_thickness_A": 13.4, "partner_thickness_A": 8.8, "wire_atoms_in_a_full_layer": 12, "wire_atoms_added_at_the_interface": -2, "wires_outer_layers": [{"atoms": 10, "spacing_from_the_partners_first_layer_A": 2.15}], "pairs_across_the_interface": {"Mo-N": {"shortest_A": 2.19, "within_2.7_A": {"pairs_per_nm2": 11.9, "mean_A": 2.21}}, "Mo-Ti": {"shortest_A": 2.7, "within_3.77_A": {"pairs_per_nm2": 47.5, "mean_A": 2.96}}}, "parted_face": "The faces keep the interface's own arrangement or number of atoms, so they aren't both perfect.", "work_of_adhesion_against_a_perfect_face_J_m2": 2.2, "work_of_parting_one_layer_within_the_wire_J_m2": 5.0, "found_by": "learned potentials' searches over translations and the number of the wire's atoms, with the lowest forms relaxed in r²SCAN. The orientation and termination were chosen, and the interface was kept sharp."}, "in_the_perfect_crystal": [{"form": "in place of Mo", "r²SCAN": {"site_without_the_guest": {"neighbours": "14 Mo at a mean 2.91 Å", "Voronoi_volume_A3": 15.6}, "guest_to_neighbours_A": {"Mo": [2.74, 2.75, 2.75, 2.75, 2.75, 2.75, 2.75, 2.75, 3.1, 3.1, 3.1, 3.1, 3.1, 3.1]}, "guest_Voronoi_volume_A3": 15.7, "largest_move_of_the_host_A": 0.05, "guest_Bader_charge_e": -0.35}}], "at_the_interface": [{"form": "interstitial, 1.6 Å from the plane", "such_places_per_nm2": 1.19, "r²SCAN": {"nearest_site_of_the_clean_cell_A": 2.12, "guest_to_neighbours_A": {"Mo": [2.47, 2.48, 2.48, 2.48, 2.57, 2.57, 2.74, 2.75], "Ti": [2.54], "N": [3.35, 3.36, 3.38, 3.4]}, "guest_Voronoi_volume_A3": 13.3, "largest_move_of_the_host_A": 0.37, "guest_Bader_charge_e": -0.9, "segregation_energy_eV": -1.23}}, {"form": "interstitial, 1.6 Å from the plane", "such_places_per_nm2": 2.37, "r²SCAN": {"nearest_site_of_the_clean_cell_A": 1.98, "guest_to_neighbours_A": {"Mo": [2.4, 2.43, 2.49, 2.56, 2.56, 2.59, 2.66, 2.91], "Ti": [2.56], "N": [3.26, 3.37, 3.43, 3.45]}, "guest_Voronoi_volume_A3": 13.4, "largest_move_of_the_host_A": 0.47, "guest_Bader_charge_e": -0.89, "segregation_energy_eV": -0.9}}, {"form": "in place of Mo, 1.1 Å from the plane", "such_places_per_nm2": 2.37, "r²SCAN": {"site_without_the_guest": {"neighbours": "1 N at a mean 2.19 Å, 7 Mo at a mean 2.89 Å and 4 Ti at a mean 2.94 Å", "Voronoi_volume_A3": 16.6}, "guest_to_neighbours_A": {"N": [2.07], "Mo": [2.62, 2.75, 2.84, 2.86, 2.96, 3.12], "Ti": [2.74, 2.85, 2.93, 3.01]}, "guest_Voronoi_volume_A3": 16.6, "largest_move_of_the_host_A": 0.13, "guest_Bader_charge_e": -0.31, "segregation_energy_eV": -0.64}}, {"form": "in place of Mo, 1.0 Å from the plane", "such_places_per_nm2": 2.37, "r²SCAN": {"site_without_the_guest": {"neighbours": "1 N at a mean 2.22 Å, 7 Mo at a mean 2.87 Å and 4 Ti at a mean 2.95 Å", "Voronoi_volume_A3": 16.0}, "guest_to_neighbours_A": {"N": [2.2], "Mo": [2.51, 2.8, 2.84, 2.84, 2.87, 2.98], "Ti": [2.67, 2.76, 3.08, 3.14]}, "guest_Voronoi_volume_A3": 15.8, "largest_move_of_the_host_A": 0.08, "guest_Bader_charge_e": -0.3, "segregation_energy_eV": -0.5}}, {"form": "in place of Mo, 1.1 Å from the plane (the roomiest site)", "such_places_per_nm2": 2.37, "r²SCAN": {"site_without_the_guest": {"Voronoi_volume_A3": 17.2}, "guest_to_neighbours_A": {"N": [2.08], "Mo": [2.67, 2.73, 2.81, 2.89, 3.12, 3.2, 3.29], "Ti": [2.79, 2.84, 2.97, 3.0]}, "guest_Voronoi_volume_A3": 17.1, "largest_move_of_the_host_A": 0.12, "guest_Bader_charge_e": -0.26, "segregation_energy_eV": -0.42}}, {"form": "interstitial, 1.5 Å from the plane", "such_places_per_nm2": 2.37, "r²SCAN": {"nearest_site_of_the_clean_cell_A": 1.44, "guest_to_neighbours_A": {"Mo": [2.41, 2.42, 2.52, 2.53, 2.56, 2.67, 2.81], "Ti": [2.46], "N": [3.08, 3.26, 3.3, 3.47]}, "guest_Voronoi_volume_A3": 13.9, "largest_move_of_the_host_A": 1.01, "guest_Bader_charge_e": -0.86, "segregation_energy_eV": -0.13}}], "lowest_form": {"segregation_energy_eV": {"r²SCAN": -1.23, "PBEsol": -1.3, "RPBE": -1.07}, "agreement": "The methods agree on the sign. In r²SCAN, PBEsol and RPBE the interface binds the guest. They span 0.23 eV, or 18% of the largest."}, "cohesion": {"method": "The cell is parted between its two materials by 13 Å of vacuum, with a dipole correction, and relaxed. The change in the work of separation is the guest's energy on the faces less that in its lowest form at the interface (Rice and Wang's measure), so a positive one strengthens it and a negative one embrittles it. This is ideal brittle parting, with no plasticity, and it matters only as far as the guest gathers there. r²SCAN relaxed 6 of the potential's forms on the faces. The two materials stay joined at the cell's second interface.", "lab_check": "This sort missed its lab check, of the sign of a guest's effect on adhesion. With the guest in the lowest form that counted on either face, r²SCAN (in some cases r²SCAN+rVV10) had the right sign in 12 of 13 cases where it lowers a measured adhesion, and in 6 of 11 where it raises one (3 of 11 before we found values on oxides' faces unsound, and stopped counting them). With the guest kept on the wire's face those were 9 of 13 and 9 of 11. Most of the measurements are loose, and a bare face can be far more reactive than a real one.", "doubts": ["Some of these results are doubtful; see the notes after them."], "with_the_guest_on_the_face_of_the_wire": {"form": "added, 0.1 Å beneath the outermost plane of the face of Mo", "r²SCAN": {"guest_to_neighbours_A": {"Mo": [2.57, 2.64, 2.75, 2.75, 2.86, 2.93, 2.93, 3.0, 3.06]}, "largest_move_of_the_host_A": 0.11, "guest_Bader_charge_e": -0.53, "change_in_work_function_eV": 0.12, "segregation_energy_eV": -2.18}, "change_in_work_of_separation_eV_per_guest": {"r²SCAN": -0.95, "PBEsol": -0.87, "RPBE": -0.97}, "at_this_coverage": {"r²SCAN": {"J_m2": -0.18, "percent_of_the_clean_work": -6.1}}, "agreement": "The methods agree on the sign. In r²SCAN, PBEsol and RPBE it lowers the work of separation of the interface. They span 0.10 eV, or 10% of the largest."}, "with_the_guest_on_the_face_of_the_other_material": {"form": "added, 2.2 Å beyond the outermost plane of the face of TiN", "r²SCAN": {"guest_to_neighbours_A": {"Ti": [2.65, 2.67], "N": [2.72, 2.73]}, "largest_move_of_the_host_A": 0.13, "guest_Bader_charge_e": -0.38, "change_in_work_function_eV": 0.74, "segregation_energy_eV": 1.14}, "change_in_work_of_separation_eV_per_guest": {"r²SCAN": 2.37, "PBEsol": 2.6, "RPBE": 1.91}, "at_this_coverage": {"r²SCAN": {"J_m2": 0.45, "percent_of_the_clean_work": 15.2}}, "agreement": "The methods agree on the sign. In r²SCAN, PBEsol and RPBE it raises the work of this parting, which isn't the easiest. They span 0.69 eV, or 27% of the largest."}, "notes_on_the_results": {"doubts": ["Relaxed again without the guest, the host of the form on the Mo ends in another form, 1.51 eV below the clean parted cell in r²SCAN. The guest's energies there count from that host. If it takes that form only once the guest has gone, they're too high by as much.", "So its faces are metastable, and the value of a guest that disturbs them is unsure by up to about 1.6 eV."]}}, "structure": {"about": "The lowest form at the interface, relaxed in r²SCAN, in Å, from the guest outwards. The interface is normal to z.", "cell": [[8.186, 0.0, 0.0], [1.819, 10.29, 0.0], [0.0, 0.0, 22.202]], "atoms": "Cu 0.00 0.00 0.00; Mo -1.02 -1.43 -1.74; Mo 0.50 -2.36 0.56; Mo -0.45 2.37 0.58; Mo 1.02 1.46 -1.73; Ti 0.01 0.01 2.54; Mo -2.52 0.01 0.50; Mo 2.52 0.04 0.50; Mo 1.78 -1.23 -1.68; Mo -1.76 1.27 -1.68; N -2.05 0.01 2.65; N 2.07 0.02 2.65; N 0.09 -2.05 2.68; N -0.07 2.07 2.69; Ti -1.98 -2.05 2.65; Mo 0.00 0.02 -3.90; Ti 2.00 2.07 2.65; Ti 2.12 -2.07 2.71; Ti -2.10 2.10 2.71; Mo -3.66 -1.25 -1.69; Mo -0.02 -3.88 -1.65; Mo 3.67 1.29 -1.69; Mo 0.02 3.92 -1.65; Mo -1.70 -4.05 0.63; Mo 1.70 4.07 0.63; Mo 0.91 -2.57 -3.89; N 0.01 0.01 4.76; Mo -2.72 0.02 -3.91; Mo -0.90 2.60 -3.89; Mo 2.73 0.02 -3.91; Ti -4.08 0.01 2.71; Mo -4.27 -2.36 0.53; Mo 2.73 -3.78 -1.66; Mo 4.30 2.38 0.54; Mo -2.72 3.81 -1.66; Ti 0.11 -4.13 2.78; Ti -0.09 4.16 2.78; Mo -1.98 4.56 0.66; Mo 2.01 -4.55 0.65; Mo -1.82 -2.57 -3.92; Mo 1.83 2.60 -3.92; Mo -2.83 -3.88 -1.70; Mo 2.84 3.92 -1.70; Ti -2.04 0.01 4.79; Ti 2.05 0.02 4.79; Ti 0.06 -2.03 4.82; Ti -0.04 2.06 4.82; N -4.03 -2.06 2.73; N -1.93 -4.08 2.78; N 4.05 2.09 2.73; N 1.95 4.11 2.78; N 2.15 -4.13 2.82; N -2.13 4.16 2.82; N -1.99 -2.04 4.81; N 2.01 2.07 4.81; N 2.10 -2.04 4.85; N -2.09 2.07 4.86; Mo 3.61 -2.55 -3.91; Mo -3.60 2.58 -3.91; Mo -0.90 -1.27 -6.13; N -4.08 0.01 4.84; Mo 0.91 1.31 -6.13; Ti -3.99 -4.09 2.79; Ti 4.01 4.12 2.79; N 0.10 -4.10 4.90; N -0.08 4.13 4.90; Mo -0.91 -5.13 -3.88; Mo 1.80 -1.26 -6.13; Mo -1.79 1.30 -6.13; Ti -4.04 -2.05 4.84; Ti 4.06 2.07 4.84; Ti -1.94 -4.09 4.88; Ti 1.96 4.11 4.88; Mo 1.82 -5.13 -3.90; Ti 2.14 -4.11 4.91; Ti -2.12 4.14 4.91; Ti 0.01 0.02 6.97; Mo -3.62 -1.27 -6.12; Mo 0.00 -3.84 -6.13; Mo 3.63 1.30 -6.12; Mo 0.01 3.88 -6.13; N -2.04 0.01 6.97; N 2.06 0.02 6.97; N 0.05 -2.04 6.98; N -0.04 2.07 6.98; Mo -3.63 -5.13 -3.90; N -3.99 -4.10 4.91; Ti -2.00 -2.03 6.99; Ti 2.02 2.06 6.99; N 4.01 4.13 4.91; Ti 2.11 -2.03 7.03; Ti -2.09 2.06 7.04; Mo 2.73 -3.84 -6.12; Mo -2.72 -3.85 -6.12; Mo -2.72 3.87 -6.12; Mo 2.73 3.88 -6.12; Ti -4.08 0.01 7.01; Ti 0.10 -4.09 7.06; Ti -0.09 4.12 7.06; N -4.04 -2.04 7.02; N 4.06 2.07 7.02; N -1.95 -4.10 7.03; N 1.97 4.13 7.03; Mo 0.01 0.02 -8.41; N 2.15 -4.10 7.07; N -2.13 4.13 7.07; Mo -2.71 0.06 -8.32; Mo 2.73 -0.03 -8.32; Mo 0.92 -2.58 -8.36; Mo -0.91 2.61 -8.37; Mo -1.78 -2.56 -8.38; Mo 1.80 2.59 -8.38; N 0.01 0.01 8.98; Ti -4.00 -4.09 7.05; Ti 4.02 4.12 7.04; Ti 0.06 -1.99 9.11; Ti -0.05 2.02 9.11; Ti -2.07 -0.04 9.15; Ti 2.09 0.07 9.15; Mo 3.64 -2.53 -8.30; Mo -3.62 2.56 -8.30; N -1.99 -2.04 9.04; N 2.01 2.07 9.04; N 2.08 -1.99 9.20; N -2.06 2.02 9.20; Mo -0.90 -5.13 -8.39; Mo 1.79 -5.12 -8.32; N -4.09 0.01 9.16; N 0.09 -4.07 9.23; N -0.07 4.10 9.23; Ti -1.92 -4.08 9.15; Ti 1.94 4.11 9.15; Ti 2.10 -4.13 9.21; Ti -2.09 4.16 9.21; Ti -4.07 -2.09 9.25; Ti 4.09 2.12 9.25; Mo -3.60 -5.13 -8.32; Mo -0.93 -1.27 -10.49; Mo 0.94 1.30 -10.49; N -3.99 -4.09 9.24; N 4.01 4.12 9.24; Mo 1.80 -1.38 -10.66; Mo -1.79 1.41 -10.66; Mo -3.58 -1.20 -10.45; Mo 3.59 1.23 -10.45; Mo 2.80 -3.83 -10.40; Mo -2.79 3.86 -10.40; Mo 0.01 -3.90 -10.76; Mo 0.00 3.93 -10.76; Mo -2.79 -3.83 -10.47; Mo 2.81 3.86 -10.47"}, "run_times": ["relaxations with the learned potential PET-MAD, which propose the guest's sites, 3 runs (128 to 150 atoms): 79 to 166 s each on 16 vCPUs (AMD EPYC, Intel Xeon).", "r²SCAN relaxation, 14 runs (128 to 151 atoms): 151 to 1,686 s each on 8 vCPUs (AMD EPYC, Intel Xeon).", "r²SCAN single point, with a search for lower electronic states, in the DFT code, 2 runs (128 to 150 atoms): 35 to 75 s each on one H200.", "r²SCAN single point, with a search for lower electronic states, in the DFT code, 2 runs (128 to 150 atoms): 730 to 787 s each on 16 vCPUs (AMD EPYC).", "PBEsol stresses of the perfect crystal, for its lattice, in the DFT code (1 atoms): 5 s on 16 vCPUs (AMD EPYC).", "PBEsol single point, with a search for lower electronic states, in the DFT code, 2 runs (128 atoms): 269 to 279 s each on 16 vCPUs (AMD EPYC).", "RPBE stresses of the perfect crystal, for its lattice, in the DFT code (1 atoms): 4 s on 16 vCPUs (AMD EPYC).", "RPBE single point, with a search for lower electronic states, in the DFT code, 2 runs (128 atoms): 164 to 372 s each on 16 vCPUs (AMD EPYC).", "r²SCAN single point, with a search for lower electronic states, in the DFT code, 10 runs (150 to 151 atoms): 43 to 97 s each on one H100.", "PBEsol single point, with a search for lower electronic states, in the DFT code, 5 runs (150 to 151 atoms): 26 to 40 s each on one H100.", "PBEsol single point, with a search for lower electronic states, in the DFT code, 2 runs (150 atoms): 24 to 35 s each on one H200.", "RPBE single point, with a search for lower electronic states, in the DFT code, 5 runs (150 to 151 atoms): 39 to 56 s each on one H100.", "RPBE single point, with a search for lower electronic states, in the DFT code, 2 runs (150 atoms): 24 to 41 s each on one H200.", "r²SCAN relaxation (150 atoms): 21 s on one H200.", "r²SCAN relaxation, 8 runs (149 to 151 atoms): 17 to 41 s each on one H100."]}